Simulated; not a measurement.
{"formula": "CaAu3In3", "space_group": "Pmmn", "property": "electric field gradients and quadrupole couplings", "method": {"name": "r²SCAN", "program": "dft", "known_error": "These runs use's own PAW data, which differ from the ground state's."}, "notes": ["The gradients are for atoms at rest. Vzz is the tensor's principal value of largest size. A coupling is the size of eQVzz/h, for the isotope's tabulated quadrupole moment Q (Stone, IAEA, INDC(NDS)-0833, 2021). A site's number counts its element's sites in the structure's order.", "Spin–orbit coupling is left out, which can move the gradients at and beside Au and In. In our tests it moved some heavy elements' by next to nothing, and Bi's in Bi₂Se₃ by over half.", "At Ca, In1 and In2, a coarser mesh of k-points may change the gradient by up to a quarter, or by 0.04 × 10²¹ V/m² where it is small."], "caution": "Some of these results are doubtful; see the notes after them.", "values": {"sites": {"Ca": {"Vzz_1e21_V_per_m2": 1.2, "asymmetry": 0.59, "isotope": "43Ca", "quadrupole_coupling_size_MHz": 1.19, "highest_NQR_line_MHz": 0.245}, "Au1": {"Vzz_1e21_V_per_m2": 10.8, "asymmetry": 0.47, "Vzz_axis": "along c (towards a neighbouring In)", "isotope": "197Au", "quadrupole_coupling_size_MHz": 143, "highest_NQR_line_MHz": 74.2}, "Au2": {"Vzz_1e21_V_per_m2": 23.6, "asymmetry": 0.35, "Vzz_axis": "at 90° to its shortest bond (to In)", "isotope": "197Au", "quadrupole_coupling_size_MHz": 312, "highest_NQR_line_MHz": 159}, "In1": {"Vzz_1e21_V_per_m2": -2.55, "asymmetry": 0.6, "isotope": "115In", "quadrupole_coupling_size_MHz": 47.6, "highest_NQR_line_MHz": 7.7}, "In2": {"Vzz_1e21_V_per_m2": -4.38, "asymmetry": 0.51, "isotope": "115In", "quadrupole_coupling_size_MHz": 81.7, "highest_NQR_line_MHz": 13.3}}}, "structure": {"origin_choice": 2, "cell": {"a": 4.5, "b": 7.743, "c": 9.19}, "sites": [["Ca", "2a", 0.25, 0.25, 0.2142], ["Au", "2b", 0.25, 0.75, 0.4493], ["Au", "4e", 0.25, 0.0113, 0.9079], ["In", "2b", 0.25, 0.75, 0.1333], ["In", "4e", 0.25, 0.048, 0.616]], "relaxed_in": "r²SCAN", "starting_structure": "a calculated one, made by putting other elements into a structure from the Materials Project or the Crystallography Open Database and relaxing it with the learned potential PET-OMat"}, "ground_state": {"method": "r²SCAN", "program": "dft", "energy_above_hull_meV_per_atom": 9, "magnetic_order": "none"}, "notes_on_the_results": {"notes": ["At Au1, a coarser mesh of k-points changes the gradient by 9%.", "By Löwdin's projections in the DFT code, Au1's d orbitals hold 9.61 electrons, and dxy + dx²−y² − (dxz + dyz)/2 − dz² is −0.03, with z along the axis of Vzz; Au2's d orbitals hold 9.68 electrons, and dxy + dx²−y² − (dxz + dyz)/2 − dz² is −0.03, with z along the axis of Vzz. These counts move charge from anions to cations, so they compare only between sites with like neighbours, and to about 0.03 electron. A positive imbalance makes Vzz more positive, but uneven p orbitals, which aren't counted, often outweigh it.", "The gradient at Au1 and Au2 is less sure than the known error says. Those of linear gold(I) were 11 to 38% too small, and those of square-planar gold(III) up to 1.9 mm/s off, most of all where the measured one is near zero."]}, "run_times": {"this_property": ["r²SCAN single point with electric field gradients (14 atoms, 588 k-points): 83 s on 4 vCPUs (Intel Xeon).", "r²SCAN single point with electric field gradients on a coarser k-mesh as a check (14 atoms, 280 k-points): 35 s on 4 vCPUs (Intel Xeon).", "r²SCAN single point (14 atoms, 280 k-points): 21 s on 16 vCPUs (AMD EPYC).", "Together these used 13 vCPU-minutes."]}}